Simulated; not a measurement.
{"formula": "Na2DyWO4(PO4)", "space_group": "Ibca", "property": "lattice thermal conductivity", "of": {"temperature_K": 300}, "method": {"name": "the phonons' Boltzmann equation by relaxation times, with three-phonon and isotope scattering, and wave-like tunnelling between branches, on forces from r²SCAN", "program": "Our DFT code and phono3py 4.13, with our own scripts for the force constants", "known_error": "In our tests near 300 K, some in PBEsol, crystals that were too anharmonic for this method or had imaginary modes came out at 0.3 to 4 times the measured value."}, "notes": ["The crystal is taken as perfectly ordered, and any mixing of its elements on one kind of site, as in a solid solution, would usually lower the conductivity, and greatly if their masses differ widely.", "The 4f levels that are held in the core, which scatter phonons in a real crystal, are left out.", "Wavevectors q are in the reciprocal axes of the conventional cell.", "Our tests of these vibrations against measurement had no crystal with a partly filled 4f shell in the core.", "The values leave out spin–orbit coupling.", "The remaining notes are on the crystal's structure and ground state.", "Dy is calculated as trivalent, with its 4f electrons held in the core, so their moment and levels are left out. Its PAW file is pslibrary's, regenerated with an added f projector that was set by agreement with VASP.", "The gap in r²SCAN is usually too narrow, but the 4f levels that are left out, above all Pr's and Tb's, can really lie inside a wide gap, and make the real one narrower still.", "The ground state's values with spin–orbit coupling are our DFT code's without it, plus the changes that VASP finds in r²SCAN, since our DFT code can't add it with our PAW files that hold 4f electrons in the core."], "caution": "Some of these results are doubtful; see the notes after them.", "values": {"conductivity_W_per_m_K": null}, "structure": {"cell": {"a": 6.885, "b": 12.09, "c": 17.962}, "sites": [["Na", "16f", 0.0068, 0.0512, 0.1544], ["Dy", "8d", 0.25, 0.3212, 0], ["W", "8e", 0, 0.25, 0.3215], ["P", "8d", 0.25, 0.0684, 0], ["O", "16f", 0.0393, 0.1295, 0.7677], ["O", "16f", 0.0749, 0.1476, 0.0071], ["O", "16f", 0.21, 0.227, 0.3784], ["O", "16f", 0.2393, 0.0074, 0.5684]], "relaxed_in": "r²SCAN", "starting_structure": "a calculated one from the Materials Project"}, "ground_state": {"method": "r²SCAN", "program": "our DFT code", "energy_above_hull_meV_per_atom": 24, "magnetic_order_without_4f_moments": "none"}, "notes_on_the_results": {"notes": ["The conductivity isn't settled, since the fitted force constants give imaginary phonons, among them one of 21i cm⁻¹ at the zone-boundary point q = (0, 0, 1) (in the Brillouin zone of Ibca), with 39% of its kinetic energy on W, 33% on Na and 18% on O, so the crystal may be unstable at 0 K in this method, though the error from the fit or the k-points can be as large in a soft mode.", "With the imaginary modes simply left out, phono3py gives 0.72 W/(m K) at 300 K, as a mean over directions, with principal values from 0.67 to 0.75. That is by relaxation times and tunnelling, and without four-phonon scattering. It may be far off, and counts as no value. In our test in DFT, five real crystals with modes of up to 110i cm⁻¹ came out at 0.3 to 1.9 times their measured conductivities.", "Its harmonic spectrum, by frozen waves, leaves it unsettled whether any mode is imaginary. The lowest came out at 12i cm⁻¹ at q = (1/3, 0, 1)."]}, "run_times": {"this_property": ["Drawing of randomly displaced supercells: 3 s on 4 vCPUs (AMD EPYC).", "Our DFT code, r²SCAN single point, 40 runs: from 12 s (156 atoms, 1 k-point) to 3.6 min (260 atoms, 4 k-points) on 16 vCPUs, summing to 31 min.", "Our DFT code, r²SCAN DFPT permittivity and Born charges with their ground state (52 atoms, 16 k-points): 10 min on 16 vCPUs (Intel Xeon).", "phono3py, harmonic phonons, after a fit of force constants to given forces (52 atoms, 90 q-points): 4.2 min on 16 vCPUs (AMD EPYC).", "phono3py, phonon Boltzmann transport by relaxation times with three-phonon scattering, after a fit of force constants to given forces (52 atoms, 90 q-points): 9.2 min on 16 vCPUs (Intel Xeon).", "Together these used 15 vCPU-hours."]}}